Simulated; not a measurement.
{"formula": "MnTeF2", "space_group": "R-3m", "property": "plasma frequency and Fermi velocity", "method": {"name": "r²SCAN+U+rVV10 (U = 1.7 eV on Mn)", "program": "The DFT code and BoltzTraP2 26.3.1", "known_error": "In our tests on 28 metals, its plasma frequencies missed the measured ones by 13% in the median and were mostly too high, most of all in the magnets Fe and FeSn, at 1.7 and 2.6 times the measured."}, "notes": ["BoltzTraP2 interpolated the bands from 5753 irreducible k-points. The sums over the Fermi surface are at 300 K, without spin–orbit coupling. The plasma frequency is Drude's, unscreened. All electrons are taken to have one mean free path λ, which isn't calculated. Correlations that make electrons heavier are left out.", "These figures depend on the U, and this method can leave a real Mott insulator metallic.", "These are the figures of the magnetic order that is given, and can change much with that order.", "The remaining notes are on the crystal's structure and ground state.", "r²SCAN+U+rVV10 can choose the wrong magnetic order, or give one to a crystal that really has none."], "caution": "Some of these results are doubtful; see the notes after them.", "structure": {"cell": {"a": 3.231, "c": 27.246}, "sites": [["Mn", "3a", 0, 0, 0], ["Te", "3b", 0, 0, 0.5], ["F", "6c", 0, 0, 0.3698]], "relaxed_in": "r²SCAN+U+rVV10 (U = 1.7 eV on Mn)", "starting_structure": "a calculated one from the Alexandria database"}, "values": {"plasma_frequency_eV": 5.84, "rms_fermi_velocity_1e5_m_per_s": 9.03, "resistivity_times_mean_free_path_1e-16_ohm_m2": 16.6, "lowest_plasma_frequency_eV": 0.13, "highest_plasma_frequency_eV": 7.16, "resistivity_times_mean_free_path_along_best_axis_1e-16_ohm_m2": 11.1, "resistivity_times_mean_free_path_along_worst_axis_1e-16_ohm_m2": null, "spin_polarisation_of_current_percent": 0}, "ground_state": {"method": "r²SCAN+U+rVV10", "program": "dft", "energy_above_hull_meV_per_atom": 252, "magnetic_order": "ferromagnetic", "kind_of_order_is_decided_in_this_method": false}, "notes_on_the_results": {"notes": ["The plasma frequency is 7.16 eV in the ab plane and 0.13 along c, with a root mean square of 5.84.", "The resistivity times λ is 11.1 × 10⁻¹⁶ Ω m² in the ab plane and 9500 along c, with a harmonic mean of 16.6. A product of over 999 isn't given as a value, since it is only rough, and the k-mesh's noise can make it far too low.", "The mean plasma frequency is 4.12 eV for the majority spin and 4.14 eV for the minority spin, which add in squares. In these sums the two spins have 0.17 and 0.16 states per eV and atom, with root-mean-square velocities of 8.95 and 9.10 × 10⁵ m/s. With one relaxation time, the current's spin polarisation is 0%.", "A plasma frequency under 0.2 eV may be mostly the k-mesh's noise.", "The remaining notes are on the crystal's structure and ground state.", "The magnetic order is undecided, since the lowest states are too close to rank with confidence.", "The crystal comes out as a metal with its U, which suits insulators: a U favours moments, and an order of charges or orbitals that would open a gap can be missed."]}, "run_times": {"this_property": ["r²SCAN+U+rVV10 single point with band energies, 14 runs (4 atoms, 2,646 k-points, spin-polarised): from 11 s (bands at 111 k-points) to 28 s (bands at 1,150 k-points) on 16 vCPUs, summing to 4.4 min.", "BoltzTraP2, band interpolation and Boltzmann transport, 4 runs (4 atoms, 4 bands): from 11 s (765 irreducible k-points) to 33 s (1,909 irreducible k-points) on 4 vCPUs (AMD EPYC), summing to 73 s.", "BoltzTraP2, band interpolation and Boltzmann transport (4 atoms, 4 bands, 5,753 irreducible k-points): 2.2 min on 32 vCPUs (AMD EPYC).", "Together these used 2.4 vCPU-hours."]}}